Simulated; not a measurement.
{"formula": "ScPd8Sb2", "space_group": "Immm", "property": "electric field gradients and quadrupole couplings", "method": {"name": "r²SCAN", "program": "our DFT code", "known_error": "In our tests on 74 crystals, 83 quadrupole couplings of various elements lay typically 10% from the measured ones, and within 25% four times in five, though small ones can be far off."}, "notes": ["The gradients are for atoms at rest. Vzz is the tensor's principal value of largest size. A coupling is the size of eQVzz/h, for the isotope's tabulated quadrupole moment Q (Stone, IAEA, INDC(NDS)-0833, 2021). A site's number counts its element's sites in the structure's order.", "Spin–orbit coupling is left out, which can move the gradients at and beside Sb. In our tests it moved some heavy elements' by next to nothing, and Bi's in Bi₂Se₃ by over half."], "caution": "Some of these results are doubtful; see the notes after them.", "structure": {"cell": {"a": 4.036, "b": 7.436, "c": 12.338}, "sites": [["Sc", "2a", 0, 0, 0], ["Pd", "4h", 0, 0.2171, 0.5], ["Pd", "4j", 0.5, 0, 0.1488], ["Pd", "8l", 0, 0.2645, 0.1651], ["Sb", "4i", 0, 0, 0.3255]], "relaxed_in": "r²SCAN", "starting_structure": "a calculated one from the Alexandria database"}, "values": {"sites": {"Sc": {"Vzz_1e21_V_per_m2": 0.12, "asymmetry": 0.15, "isotope": "45Sc", "quadrupole_coupling_size_MHz": 0.663, "highest_NQR_line_MHz": 0.142}, "Pd1": {"Vzz_1e21_V_per_m2": -4.12, "asymmetry": 0.65, "isotope": "105Pd", "quadrupole_coupling_size_MHz": 65.7, "highest_NQR_line_MHz": 18.4}, "Pd2": {"Vzz_1e21_V_per_m2": -7.85, "asymmetry": 0.23, "isotope": "105Pd", "quadrupole_coupling_size_MHz": 125, "highest_NQR_line_MHz": 37.2}, "Pd3": {"Vzz_1e21_V_per_m2": 4.35, "asymmetry": 0.17, "isotope": "105Pd", "quadrupole_coupling_size_MHz": 69.5, "highest_NQR_line_MHz": 20.7}, "Sb": {"Vzz_1e21_V_per_m2": 4.15, "asymmetry": 0.68, "Vzz_axis": "along c", "isotope": "121Sb", "quadrupole_coupling_size_MHz": 54.5, "highest_NQR_line_MHz": 15.2}}}, "ground_state": {"method": "r²SCAN", "program": "our DFT code", "energy_above_hull_meV_per_atom": 30, "magnetic_order": "none"}, "notes_on_the_results": {"notes": ["By Löwdin's projections, Sb's p orbital along the axis of Vzz holds 1.10 electrons, and the two across it 1.12 each on average. These counts move charge from anions to cations, so they compare only between sites with like neighbours, and to about 0.03 electron. In our tests an imbalance of under 0.2 electron followed the gradient poorly.", "The gradient at Pd1, Pd2 and Pd3 is what is left of large parts that cancel. In our repeats of gradients over 0.3 × 10²¹ V/m² that passed our other checks, our DFT code's and VASP's sizes differed by over a quarter at 3 of 36 sites of Pd and 12 of 55 of Pt.", "At Sc, Pd1, Pd2 and Pd3, a coarser mesh of k-points may change the gradient by up to a quarter, or by 0.04 × 10²¹ V/m² where it is small."]}, "run_times": {"this_property": ["Our DFT code, r²SCAN single point with electric field gradients (11 atoms, 1,080 k-points): 18 s on 16 vCPUs (AMD EPYC).", "Our DFT code, r²SCAN single point with electric field gradients (11 atoms, 480 k-points): 35 s on 4 vCPUs (AMD EPYC).", "Our DFT code, r²SCAN single point (11 atoms, 480 k-points): 55 s on 4 vCPUs (AMD EPYC).", "Together these used 11 vCPU-minutes."]}}